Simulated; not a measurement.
{"formula": "Sc2CoAl4Ge2", "space_group": "I4/mmm", "property": "plasma frequency and Fermi velocity", "method": {"name": "r²SCAN", "program": "The DFT code and BoltzTraP2 26.3.1", "known_error": "In our tests on 28 metals, its plasma frequencies missed the measured ones by 13% in the median and were mostly too high, most of all in the magnets Fe and FeSn, at 1.7 and 2.6 times the measured."}, "notes": ["BoltzTraP2 interpolated the bands from 918 irreducible k-points. The sums over the Fermi surface are at 300 K, without spin–orbit coupling. The plasma frequency is Drude's, unscreened. All electrons are taken to have one mean free path λ, which isn't calculated. Correlations that make electrons heavier are left out."], "values": {"plasma_frequency_eV": 3.01, "rms_fermi_velocity_1e5_m_per_s": 5.08, "resistivity_times_mean_free_path_1e-16_ohm_m2": 28.3, "lowest_plasma_frequency_eV": 1.87, "highest_plasma_frequency_eV": 3.45, "resistivity_times_mean_free_path_along_best_axis_1e-16_ohm_m2": 21.5, "resistivity_times_mean_free_path_along_worst_axis_1e-16_ohm_m2": 75.1}, "structure": {"cell": {"a": 4.014, "c": 18.774}, "sites": [["Sc", "4e", 0, 0, 0.1841], ["Co", "2a", 0, 0, 0], ["Al", "8g", 0, 0.5, 0.0683], ["Ge", "4e", 0, 0, 0.3306]], "relaxed_in": "r²SCAN", "starting_structure": "a calculated one, made by putting other elements into a structure from the Materials Project or the Crystallography Open Database and relaxing it with the learned potential PET-OMat"}, "ground_state": {"method": "r²SCAN", "program": "dft", "energy_above_hull_meV_per_atom": 0, "magnetic_order": "none"}, "notes_on_the_results": {"notes": ["The plasma frequency is 3.45 eV in the ab plane and 1.87 along c, with a root mean square of 3.01. On their own k-mesh, these sums have 0.23 states per eV and atom at the Fermi level.", "The resistivity times λ is 21.5 × 10⁻¹⁶ Ω m² in the ab plane and 75.1 along c, with a harmonic mean of 28.3."]}, "run_times": {"this_property": ["r²SCAN single point with band energies (9 atoms, 400 k-points, bands at 60 k-points): 14 s on 4 vCPUs (AMD EPYC).", "r²SCAN single point with band energies, 6 runs (9 atoms, 400 k-points): from 9 s (bands at 157 k-points) to 25 s (bands at 918 k-points) on 16 vCPUs (AMD EPYC), summing to 81 s.", "BoltzTraP2, band interpolation and Boltzmann transport, 4 runs (9 atoms, 4 bands): from 3 s (157 irreducible k-points) to 7 s (918 irreducible k-points) on 4 vCPUs (AMD EPYC), summing to 17 s.", "Together these used 24 vCPU-minutes."]}}